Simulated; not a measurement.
{"formula": "MnSO4·5H2O", "space_group": "P-1", "property": "magnetic ground state among collinear orders", "method": {"name": "r²SCAN+U+rVV10 (U = 1.7 eV on Mn)", "program": "dft", "known_error": "On oxides and halides with a U in our tests, it told rightly whether a magnet has a net moment or is an antiferromagnet in 158 of 184, missed measured ordered moments by 0.3 μB on average, and gave an order to 10 of 11 that really have none. Its competing phases and elements may have used one too. Put on one zero, their energies agreed within 0.13 meV per atom in nine of ten, but about one magnetic run in fifty ended in another state."}, "notes": ["The moments are spins alone, and a site's is that within a sphere whose radius is about 0.4 of its atom's shortest bond.", "A label such as Mn1 counts that element's sites, in the structure's order.", "In our tests on oxides of divalent Mn or Ni, the gap in r²SCAN with a U was mostly too narrow, by up to 1.8 eV."], "caution": "Some of these results are doubtful; see the notes after them.", "values": {"magnetic_order": "ferromagnetic", "kind_of_order_is_decided_in_this_method": false, "net_moment_μB_per_formula_unit": 5.0, "magnetisation_T": 0.32, "site_moments_μB": {"Mn1": 4.26, "Mn2": 4.27}, "list_of_orders": [{"order": "spins opposed in none of the Mn1–Mn2 pairs at 5.41 Å, none of the Mn1–Mn1 pairs at 6.11 Å and all at 6.23 Å", "energy_meV_per_magnetic_atom": -0.1}, {"order": "spins opposed in half of the Mn1–Mn2 pairs at 5.41 Å, none of the Mn1–Mn1 pairs at 6.11 Å and all at 6.23 Å", "energy_meV_per_magnetic_atom": -0.1}, {"order": "spins opposed in all of the Mn1–Mn2 pairs at 5.41 Å, none of the Mn1–Mn1 pairs at 6.11 Å and all at 6.23 Å", "energy_meV_per_magnetic_atom": -0.1}, {"order": "parallel spins", "energy_meV_per_magnetic_atom": 0}]}, "structure": {"cell": {"a": 6.11, "b": 6.227, "c": 10.504, "alpha": 75.79, "beta": 82.08, "gamma": 70.4}, "sites": [["Mn", "1a", 0, 0, 0], ["Mn", "1g", 0, 0.5, 0.5], ["H", "2i", 0.0956, 0.33, 0.1046], ["H", "2i", 0.1365, 0.1398, 0.7097], ["H", "2i", 0.1774, 0.6201, 0.8754], ["H", "2i", 0.2236, 0.8036, 0.5139], ["H", "2i", 0.2551, 0.9317, 0.2964], ["H", "2i", 0.2672, 0.6126, 0.6466], ["H", "2i", 0.28, 0.12, 0.3625], ["H", "2i", 0.3693, 0.1408, 0.628], ["H", "2i", 0.3769, 0.1649, 0.8685], ["H", "2i", 0.4543, 0.8879, 0.8882], ["S", "2i", 0.3482, 0.531, 0.2122], ["O", "2i", 0.0313, 0.7295, 0.902], ["O", "2i", 0.156, 0.6969, 0.5791], ["O", "2i", 0.1758, 0.7679, 0.1776], ["O", "2i", 0.2011, 0.1771, 0.6206], ["O", "2i", 0.291, 0.4207, 0.3492], ["O", "2i", 0.324, 0.0278, 0.8981], ["O", "2i", 0.3308, 0.9526, 0.366], ["O", "2i", 0.3443, 0.3864, 0.1211], ["O", "2i", 0.4169, 0.4434, 0.7952]], "relaxed_in": "r²SCAN+U+rVV10 (U = 1.7 eV on Mn)", "starting_structure": "a measured one from the Crystallography Open Database"}, "ground_state": {"method": "r²SCAN+U+rVV10", "program": "dft", "energy_above_hull_meV_per_atom": 0}, "notes_on_the_results": {"notes": ["By their coarse meshes of k-points, the list's energies can be several meV off.", "The lowest orders that were compared lie within 1 meV per magnetic atom of each other, so in this method the crystal would order only below about 10 K, if at all, unless other pairs of spins couple more strongly.", "The magnetic order is undecided, since the lowest states are too close to rank with confidence. One of them has opposed spins and no net moment, and the values are for another.", "No state is clearly lower than this one, of those found from 12 collinear starts. The list's distances and energies, per Mn, are from rougher runs with fewer k-points, on the structure relaxed from parallel spins. With the full k-points, and relaxed only where that promised a gain, the best other state lies 0.1 meV per Mn lower. That is so slight that parallel spins are shown by convention. The gap depends on the order: in r²SCAN+U+rVV10 and on the same k-points, another state, with opposed spins and no net moment, has a gap that is 0.18 eV wider. The list leaves out further states, from 0.0 up."]}}